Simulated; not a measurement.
{"property": "core-level binding energies and their shifts (XPS)", "surface": "bare monoclinic HfO₂(001)", "species": "PH3 (phosphine), adsorbed whole. Its P is bonded to 1 Hf of the surface.", "structure_from": "r²SCAN+rVV10 in our DFT code relaxed it, after a search with a learned potential. It's the lowest structure found in which the adsorbate stays whole, and its reactions, which may lead lower, weren't searched for. In that functional it lies at -0.96 eV from the clean slab and the free adsorbate.", "series": ["Core levels after adsorption of the hydrides of Si, P, S and Cl on bare monoclinic HfO₂(001), changing the element", "Core levels after adsorption of the hydrides of group 15 on bare monoclinic HfO₂(001), changing the element", "Core levels after adsorption of PH3 on bare HfO₂, changing its form and face", "Core levels after adsorption of PH3 on monoclinic HfO₂(001), changing how the surface is ended"], "slab": "The slab was cut from the bulk crystal, with 4 trilayers, of which the lowest is held. Its back is bare and relaxed. Here its cell has 64 O, 32 Hf, P and 3 H in all, on 1.06 nm², which makes 0.95 of the added species per nm². The clean face is metastable, as a rearranged form of a slab of 96 atoms lies about 0.4 eV lower in r²SCAN+rVV10.", "definition": "A binding energy is the energy that takes one electron out of that atom's core shell, with the other electrons relaxed and the nuclei held, as in the main line of an X-ray photoelectron spectrum (XPS). It counts from the clean face's vacuum level, with the substrate's own lines held where they are on the clean face, as spectra are aligned in practice. A measured spectrum counts from the sample's Fermi level, and so lies several eV lower, so it's the distances between the lines here, the substrate's included, that compare with one. A shift is this line less the other, so that a positive one is a higher binding energy. Its initial-state part is the change in the depth of the shell's Kohn–Sham level without a hole, and its final-state part is the rest, which is negative where the hole is better screened. Satellites, multiplets and vibrations are left out.", "method": "Plane-wave PAW DFT in VASP 6.6.1, in r²SCAN, HSE06 and PBEsol, all on that one structure, with a cutoff of 450 eV, real-space projectors, Gaussian smearing of 0.05 eV, the Γ point, and the Coulomb kernel cut off across the vacuum. The PAW files are O, Hf_sv_GW, P_GW and H. Each energy is the difference of two self-consistent total energies, with and without the hole (ΔSCF). The hole is spherical and has no spin, and the rest of the core is frozen. The runs have no spin. The electron leaves the slab. Our own classical correction turns the thin slab, with a hole in every cell, into a thick solid with one hole. It treats the hole as a charge in a layered dielectric (after Komsa and Pasquarello, Phys. Rev. Lett. 110, 095505, 2013), whose permittivity is the slab's own answer to a field in r²SCAN. With a hole the bands' fillings are held, with few or no empty bands, so VASP's warnings of too few bands and of their order are expected. The energy is minimised until a step gains under 3 meV, or for at most 16 steps (twice, if those still gain over 30), in PBEsol from the ground state's orbitals, and then in each other functional from the last one's. That aims at the state which grows out of the ground state, though where the hole pulls an empty level down, electrons can drift into it. Charges are Bader's, from critic2, and count the hole's own. They're only a rough guide to a shift, since a hole makes its atom's basin swell, and the border between two atoms of one element moves easily. So a species' gain of Bader electrons overstates what the hole draws from the slab, most of all where its atom is bonded to the surface. A bond here is a distance within about 0.4 Å of the sum of two covalent radii.", "scale": "The calculation gives only differences, so each functional is made to match one measured line of each element, which no shift depends on: P 2p3/2 at 137.04 eV in PH3 gas (our estimate from the 136.87 eV of Perry et al., 1974, on a later calibration); Hf 4f7/2 at 14.2 eV from the Fermi level in hafnium (as given by the X-Ray Data Booklet), with HSE06 made to match r²SCAN on HfCl4 gas instead; O 1s at 539.9 eV in H2O gas (as given by Ozaki et al., 2016). ", "known_errors": "Our lab check was on OH, water and small molecules on oxides, half of them on TiO₂. r²SCAN missed 14 measured shifts between two lines of one element in one sample by 0.30 eV on average, or 11% of their mean size (HSE06 by 0.31 eV and PBEsol by 0.29 eV), and by 1.1 at most, and had the right sign in 14 of the 14 of 0.2 eV or more. It missed 4 distances between lines of unlike elements by 0.34 eV on average, or 0.16% (HSE06 by 0.26 eV and PBEsol by 0.53 eV), and by 0.5 at most. That met our own marks. It had no case like this one, with such a species on this sort of substrate, so these values' errors may be larger. A transition metal's own line in a compound is less sure: r²SCAN missed 6 measured shifts of Ti, Cr, Fe and Co between gases by 0.45 eV on average, or 18% (HSE06 by 0.30 eV). The scale of Hf is set in a metallic crystal, and carries over to other materials less well. On such scales r²SCAN's binding energies of gases were off from measurements by -0.1 to +0.1 eV for Sn, -1.2 to -0.3 eV for Ti, -1.1 to -0.3 eV for Cr, +0.3 to +0.4 eV for Fe and +0.2 to +0.9 eV for Co (at most 0.3%), and no other element was tested. A distance between such a line and another element's has that error too, and shifts between like compounds should be surer. On the molecules by which we chose the PAW files, r²SCAN's shifts differed on average from those of all-electron PySCF, whose whole core relaxes, by 0.25 eV for P (7%; 6 molecules; 0.10 eV in the final-state part alone), 0.04 eV for Hf (2%; 3 molecules; 0.25 eV in the final-state part alone) and 0.03 eV for O (2%; 8 molecules; 0.05 eV in the final-state part alone). In tests on a few insulators and semiconductors, a line moved by 0.03 eV on average and 0.16 at most with the holes twice as far apart, at the same coverage (21 holes, in PBEsol); by 0.03 eV on average and 0.10 at most with a thicker slab (9 holes, in PBEsol); by 0.01 eV on average and 0.08 at most with a finer k-mesh (15 holes, in PBEsol); by 0.03 eV on average and 0.13 at most with a cutoff of 600 eV and exact projectors (9 holes, in r²SCAN). Between our thin slabs of one compound, the distance of the substrate's own lines from each other varies by up to about 0.4 eV (0.7 in SrTiO₃). No shift of a surface species from a free molecule was checked against measurements, and such a one also has the error of the face's vacuum level. The lines are for this coverage, and include the field of the species in the other cells. In three PBEsol tests outside metals, a quarter of the coverage moved a line by 0.14 to 0.37 eV, or 14 to 27% of the species' change to the vacuum level. A line also depends on its structure: bonds 0.02 Å shorter moved one molecule's Hf 4f by 0.22 eV.", "substrate": {"about": "Its own lines are of a hole on one atom near the clean slab's middle, which is only 5 Å under its outermost atoms, moved by their initial-state shifts to the mean of that element's atoms there.", "binding_energy_eV": {"Hf 4f7/2": {"r²SCAN": 22.11, "HSE06": 22.1, "PBEsol": 21.76}, "O 1s": {"r²SCAN": 536.05, "HSE06": 536.04, "PBEsol": 536.18}}, "standard_deviation_of_those_atoms'_levels_in_r²SCAN_eV": {"Hf": 0.02, "O": 0.19}, "electronic_permittivity_in_the_slab's_middle_in_r²SCAN": 4.2, "change_of_the_vacuum_level_from_the_clean_face's_in_r²SCAN_eV": -0.69}, "lines": [{"line": "P 2p3/2", "atom": "P1", "which_is": "P in PH3, bonded to 3 H, and to Hf of the surface", "atoms_like_it_with_itself": 1, "bond_lengths_ang": {"H": [1.4, 1.41, 1.41], "surface Hf": [2.83]}, "height_over_the_clean_face's_outermost_heavy_atom_ang": 1.6, "binding_energy_eV": {"r²SCAN": 137.01, "HSE06": 137.08, "PBEsol": 136.92}, "shifts": [{"from": "free PH3's P bonded to 3 H", "eV": {"r²SCAN": -0.03, "HSE06": 0.04, "PBEsol": -0.12}, "initial-state_part_in_r²SCAN_eV": 1.69, "final-state_part_in_r²SCAN_eV": -1.72}], "in_r²SCAN": {"bader_charge_without_and_with_the_hole_e": [1.44, 0.25], "species'_gain_of_bader_electrons_with_the_hole": 0.24, "correction_for_the_hole's_images_already_included_eV": 3.31}}, {"line": "Hf 4f7/2", "atom": "Hf2", "which_is": "surface Hf bonded to 5 O, and to P of the species", "atoms_like_it_with_itself": 1, "bond_lengths_ang": {"O": [1.98, 2.01, 2.05, 2.12, 2.29], "species P": [2.83]}, "height_over_the_clean_face's_outermost_heavy_atom_ang": -0.9, "binding_energy_eV": {"r²SCAN": 22.06, "HSE06": 22.05, "PBEsol": 21.73}, "shifts": [{"from": "the substrate's own line", "eV": {"r²SCAN": -0.05, "HSE06": -0.05, "PBEsol": -0.03}, "initial-state_part_in_r²SCAN_eV": -0.13, "final-state_part_in_r²SCAN_eV": 0.08}], "in_r²SCAN": {"bader_charge_without_and_with_the_hole_e": [2.55, 2.65], "correction_for_the_hole's_images_already_included_eV": 2.92}}], "agreement_of_the_functionals": {"shifts_whose_sign_they_agree_on": 0, "shifts_whose_sign_they_disagree_on": 0, "other_shifts_within_0.1_eV_of_zero_in_one_or_more": 2, "their_mean_span": "0.09 eV, where the shifts are nearly zero"}, "clean_face's_top_atoms'_binding_energies_in_r²SCAN_eV": ["Hf bonded to 5 O, 0.9 Å deep: 22.14", "Hf bonded to 6 O, 1.1 Å deep: 21.97"], "structure": {"about": "In Å, with z along the outward normal. The atoms with lines are numbered, and the rest of the species and the slab's nearest atoms follow.", "cell_ang": [[10.179, 0.0, 0.0], [0.0, 10.368, 0.0], [0.0, 0.0, 23.0]], "atoms": ["P1 0.00 0.00 0.00", "Hf2 0.66 1.32 -2.42", "H 0.44 0.97 0.93", "H -1.25 -0.27 0.60", "H 0.74 -1.10 0.45", "O 1.91 2.64 -3.20", "O -0.55 2.68 -1.57", "O -0.12 -0.19 -3.58", "O 2.32 0.11 -1.88", "O -0.45 2.33 -4.15", "O -0.57 -2.57 -1.55", "O -2.92 0.09 -1.83", "Hf 1.02 3.47 -5.02", "Hf -1.70 -1.25 -2.67", "O 2.64 -0.52 -4.59", "Hf -1.71 3.91 -2.68", "Hf -1.24 0.88 -5.39"]}, "run_times": ["the ground state of a slab in VASP, in PBEsol and then r²SCAN and then HSE06, with its answer to a field (100 atoms): 1,472 s on 16 vCPUs (AMD EPYC).", "a core hole of a slab in VASP, in PBEsol and then r²SCAN and then HSE06, 2 runs (100 atoms): 1,068 to 1,228 s each on 16 vCPUs (Intel Xeon)."]}